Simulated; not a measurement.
{"material": "amorphous SiO₂/largely crystalline HfO₂ with an oxide layer of 50% Ba and 50% In, at 3.6×10¹⁴ cations/cm²", "family": "thinner and thicker dipole layers between amorphous silica and largely crystalline hafnia", "design": {"dopant": "Ba", "codopant": "In", "share": 50, "cations": 4}, "added_cations_1e14_per_cm2": {"Ba": 1.81, "In": 1.81}, "method": "Learned potentials made this structure. NEP89 quenched the two films, and PET-MAD relaxed them, and then, with every mass set to 25 u, melted the middle of the stack at 5000 K, held it at 3200 K for 4.5 ps, cooled it to 1400 K in 9 ps and then to 100 K, and relaxed it. r²SCAN at 500 eV (PAW, Γ point, dipole correction) then relaxed it for up to 12 steps, towards 0.12 eV/Å. Atoms tagged 0 stayed where the potentials put them, and those tagged 2 moved as one body. The undoped stacks' and crystalline oxides' values were calculated beforehand in the DFT code, with the same PAW files. A threshold shift is the vacuum step of a blank, which is the same stack with a layer of HfO₂, less this stack's. The blank's layer has as many cations as this one. What HSE06 adds to the blank is taken from a blank with eight. No cell was tested for whether bonds still join the silica to the hafnia.", "check_against_measurements": "At this dose the method failed its check. With La, Al and Y, mean shifts from the blank were 0.165 V off, where predicting no shift gives 0.166, though the three came out in the measured order. From the stack with no layer, which wasn't the check's zero, they were 0.05 V off. The measured values were interpolated or scaled from other doses, and the other elements and quantities are unchecked at this one. No measured shift was compared for Ba. No measured shift was compared for In.", "limits": "There is no silicon channel, gate metal or fixed charge, and the layer was put at the interface by hand. The potentials have no explicit long-range electrostatics. PET-MAD's energies favour large dipoles more than r²SCAN's do, so it probably exaggerates differences between layers. The slab's free faces can set its gap. The melt's height is fixed by an assumed volume for each oxide, which the added thickness mostly repeats.", "note": "This is one small glass. Its step scatters from glass to glass by 0.6 to 1.2 V, depending on the layer, so only the mean of many is a prediction. A state's shares are as the DFT code divides it among the atoms, and another division would give other shares.", "zero_of_the_shifts": "The blank only adds HfO₂ to HfO₂, which should shift nothing, yet its vacuum step lies 0.21 ± 0.05 V from that of the stack with no layer, for an unknown cause. So the zero of these shifts is unsure by about that much, and those from the blank were mostly more negative than the measured ones.", "threshold_shift_of_all_cells_V": {"mean": -0.468, "standard_error": 0.082, "cells": 128, "mean_from_the_stack_with_no_layer": -0.255}, "r2SCAN": {"vacuum_step_hafnia_less_silica_eV": 0.636, "slab_gap_eV": 2.087, "highest_filled_state_shares": {"O": 0.96, "Si": 0.0, "Hf": 0.04, "In": 0.0, "Ba": 0.0}, "lowest_empty_state_shares": {"O": 0.57, "Si": 0.05, "Hf": 0.04, "In": 0.33, "Ba": 0.01}, "threshold_shift_V": -1.696, "largest_force_left_eV_per_angstrom": 0.108, "dopants": {"Ba": {"effective_coordination_number": 7.05, "oxygen_bond_angstrom": 2.806, "share_of_its_oxygens_on_Si": 0.47, "share_of_its_oxygens_on_Hf": 0.73}, "In": {"effective_coordination_number": 4.67, "oxygen_bond_angstrom": 2.152, "share_of_its_oxygens_on_Si": 0.56, "share_of_its_oxygens_on_Hf": 0.67}}, "Si_O_Si_bridges": 44, "oxygens_on_one_Si": 8, "O_O_bonds": 0}, "structure_from_the_learned_potentials": {"cell_angstrom": [10.5, 10.5, 28.0], "elements": "O O Si O O O O Si Si O O Si O O O Si O O Si Si Si O O Si O O O Si O O Si Si O O O O O Si Si O O O Si Si O O Si O O Si O O O O O O O O O Si O Si Si O O O O Si Si O O Si Hf O O O Hf Hf O O O Hf O Hf O Hf Hf O O Hf Hf O O O O Hf O O O O Hf Hf O Hf Hf O O O O O O O O O Hf Hf Hf Hf O O O O O Hf O O Hf O O O O Hf O O O Hf Hf O O O Hf O O O In In O O Ba Ba O O O", "tags": "100010111010110001101101111100110011101101010001000101011110010100001000112212121111212222222122211212122112112211121222122111111112122211221221111111111", "positions_angstrom": [[9.42, 3.066, 9.85], [0.514, 7.755, 8.052], [7.578, 5.099, 6.091], [5.448, 2.96, 7.445], [0.209, 1.382, 11.273], [6.96, 9.418, 5.874], [9.419, 7.022, 12.836], [8.492, 3.403, 11.139], [2.52, 0.653, 9.348], [1.35, 4.02, 5.506], [1.264, 0.069, 13.239], [0.034, 3.964, 6.491], [1.286, 1.68, 9.043], [5.712, 8.603, 14.529], [3.249, 5.728, 5.737], [6.077, 6.374, 8.344], [7.47, 6.648, 5.517], [9.961, 6.336, 9.989], [10.32, 1.715, 9.728], [3.808, 7.034, 6.501], [5.565, 3.002, 10.903], [6.978, 3.899, 10.785], [5.039, 7.69, 5.672], [7.975, 0.452, 12.112], [1.15, 6.13, 11.895], [7.672, 10.293, 10.644], [5.823, 1.482, 10.459], [4.954, 8.088, 10.57], [6.71, 7.757, 7.778], [0.316, 5.029, 7.682], [6.338, 0.129, 9.758], [1.633, 1.144, 12.082], [4.504, 6.445, 7.875], [2.979, 3.756, 7.578], [8.245, 2.076, 12.052], [2.616, 0.474, 10.963], [9.238, 4.639, 11.898], [4.164, 3.02, 8.402], [9.986, 6.104, 11.632], [9.217, 10.209, 12.792], [4.05, 3.232, 5.254], [1.976, 5.921, 9.429], [5.555, 2.891, 5.839], [10.29, 0.059, 13.944], [9.461, 0.794, 8.685], [3.743, 1.508, 8.81], [9.966, 0.881, 7.155], [5.215, 9.447, 9.758], [0.534, 10.145, 6.843], [2.902, 4.169, 5.986], [2.411, 9.718, 8.582], [5.866, 6.787, 9.986], [6.595, 4.036, 5.326], [5.088, 3.066, 12.41], [0.008, 2.388, 6.879], [6.713, 0.146, 13.04], [5.399, 8.461, 12.089], [3.382, 7.661, 10.659], [3.433, 5.322, 11.829], [0.559, 6.25, 8.693], [9.084, 4.483, 5.925], [5.486, 9.625, 13.321], [1.488, 8.949, 7.496], [4.602, 3.73, 9.793], [8.576, 0.774, 6.345], [6.12, 1.372, 5.664], [6.996, 5.216, 7.626], [7.029, 0.372, 6.6], [2.559, 6.269, 10.898], [2.605, 8.134, 6.61], [6.599, 0.377, 8.224], [6.583, 7.89, 6.153], [4.195, 2.237, 14.155], [2.968, 8.196, 18.502], [6.457, 5.464, 22.738], [1.538, 0.216, 20.932], [4.931, 4.716, 16.075], [2.649, 8.963, 21.214], [10.282, 9.326, 15.006], [9.315, 3.715, 20.734], [4.429, 6.881, 16.584], [4.51, 6.803, 18.623], [8.603, 7.642, 16.435], [9.066, 3.8, 18.524], [4.015, 1.966, 22.702], [10.015, 9.688, 17.037], [0.063, 0.213, 22.319], [4.068, 0.217, 20.738], [9.264, 1.966, 22.693], [2.652, 1.966, 21.223], [7.899, 5.464, 21.21], [9.262, 5.469, 22.689], [6.459, 8.959, 22.738], [2.754, 2.046, 19.087], [1.206, 1.964, 22.746], [5.314, 0.211, 22.323], [4.066, 3.713, 20.739], [8.537, 0.408, 17.005], [5.32, 4.884, 18.119], [6.785, 3.712, 20.931], [4.492, 3.172, 18.779], [5.312, 7.211, 22.316], [0.288, 3.09, 17.192], [5.313, 3.712, 22.324], [7.901, 1.963, 21.216], [1.146, 0.22, 17.22], [7.92, 5.314, 19.154], [1.536, 3.714, 20.933], [9.989, 1.505, 14.618], [5.563, 1.649, 18.381], [9.313, 7.213, 20.727], [6.785, 0.213, 20.929], [2.798, 5.622, 19.051], [6.408, 5.863, 15.254], [7.02, 0.273, 18.279], [0.06, 3.714, 22.322], [6.415, 7.719, 16.231], [2.649, 5.466, 21.216], [1.205, 5.467, 22.74], [9.317, 0.218, 20.731], [8.392, 3.877, 16.595], [4.063, 7.212, 20.732], [6.458, 1.96, 22.742], [8.615, 7.154, 18.579], [8.114, 2.117, 19.076], [10.431, 8.314, 18.445], [2.017, 2.063, 17.248], [5.568, 2.955, 15.316], [3.632, 4.389, 14.481], [3.419, 3.57, 17.112], [2.889, 1.551, 15.528], [0.06, 7.214, 22.314], [7.966, 9.083, 19.1], [1.532, 7.214, 20.922], [4.016, 8.962, 22.689], [7.899, 8.963, 21.208], [9.82, 3.294, 15.488], [4.288, 0.163, 13.621], [6.783, 7.213, 20.921], [1.207, 8.961, 22.738], [1.364, 6.9, 18.129], [9.264, 8.965, 22.684], [4.014, 5.467, 22.694], [1.22, 7.212, 16.165], [10.079, 7.032, 14.892], [2.007, 4.567, 13.295], [6.512, 7.201, 18.171], [10.23, 5.682, 18.289], [5.949, 5.722, 12.825], [3.284, 9.389, 16.035], [0.226, 4.81, 14.487], [2.229, 2.497, 12.766], [5.953, 9.577, 17.072]]}, "structure_after_r2SCAN": {"cell_angstrom": [10.5, 10.5, 28.0], "elements": "O O Si O O O O Si Si O O Si O O O Si O O Si Si Si O O Si O O O Si O O Si Si O O O O O Si Si O O O Si Si O O Si O O Si O O O O O O O O O Si O Si Si O O O O Si Si O O Si Hf O O O Hf Hf O O O Hf O Hf O Hf Hf O O Hf Hf O O O O Hf O O O O Hf Hf O Hf Hf O O O O O O O O O Hf Hf Hf Hf O O O O O Hf O O Hf O O O O Hf O O O Hf Hf O O O Hf O O O In In O O Ba Ba O O O", "tags": "100010111010110001101101111100110011101101010001000101011110010100001000112212121111212222222122211212122112112211121222122111111112122211221221111111111", "positions_angstrom": [[9.458, 3.001, 9.856], [0.514, 7.755, 8.052], [7.578, 5.099, 6.091], [5.448, 2.96, 7.445], [0.259, 1.268, 11.259], [6.96, 9.418, 5.874], [9.439, 6.841, 12.827], [8.518, 3.257, 11.156], [2.539, 0.639, 9.347], [1.35, 4.02, 5.506], [1.346, -0.206, 13.13], [0.034, 3.964, 6.491], [1.303, 1.657, 9.033], [5.894, 8.203, 14.446], [3.249, 5.728, 5.737], [6.077, 6.374, 8.344], [7.47, 6.648, 5.517], [9.971, 6.26, 9.98], [10.354, 1.659, 9.743], [3.808, 7.034, 6.501], [5.579, 2.882, 10.898], [7.008, 3.745, 10.796], [5.039, 7.69, 5.672], [8.066, 0.246, 12.084], [1.174, 6.003, 11.873], [7.667, 10.155, 10.605], [5.8, 1.359, 10.451], [4.992, 7.986, 10.565], [6.71, 7.757, 7.778], [0.316, 5.029, 7.682], [6.335, 0.026, 9.747], [1.666, 0.966, 12.073], [4.504, 6.445, 7.875], [2.979, 3.756, 7.578], [8.301, 1.884, 12.011], [2.676, 0.389, 10.932], [9.286, 4.489, 11.885], [4.164, 3.02, 8.402], [10.017, 5.963, 11.617], [9.343, 9.952, 12.629], [4.05, 3.232, 5.254], [1.989, 5.929, 9.408], [5.555, 2.891, 5.839], [10.379, -0.277, 13.848], [9.461, 0.794, 8.685], [3.743, 1.508, 8.81], [9.966, 0.881, 7.155], [5.213, 9.339, 9.719], [0.534, 10.145, 6.843], [2.902, 4.169, 5.986], [2.411, 9.718, 8.582], [5.895, 6.692, 9.964], [6.595, 4.036, 5.326], [5.09, 2.907, 12.392], [0.008, 2.388, 6.879], [6.888, -0.108, 13.102], [5.565, 8.301, 12.031], [3.432, 7.553, 10.724], [3.444, 5.175, 11.795], [0.559, 6.25, 8.693], [9.084, 4.483, 5.925], [5.672, 9.343, 13.341], [1.488, 8.949, 7.496], [4.644, 3.678, 9.797], [8.576, 0.774, 6.345], [6.12, 1.372, 5.664], [6.996, 5.216, 7.626], [7.029, 0.372, 6.6], [2.569, 6.169, 10.908], [2.605, 8.134, 6.61], [6.599, 0.377, 8.224], [6.583, 7.89, 6.153], [4.266, 1.895, 14.104], [3.137, 7.703, 18.466], [6.633, 4.906, 22.638], [1.714, -0.342, 20.832], [5.115, 4.287, 16.026], [2.825, 8.405, 21.114], [10.39, 8.97, 14.875], [9.491, 3.156, 20.633], [4.607, 6.43, 16.515], [4.688, 6.298, 18.564], [8.774, 7.199, 16.357], [9.232, 3.268, 18.444], [4.191, 1.408, 22.602], [10.227, 9.178, 16.958], [0.239, -0.346, 22.219], [4.244, -0.342, 20.638], [9.44, 1.407, 22.593], [2.828, 1.407, 21.122], [8.075, 4.905, 21.11], [9.438, 4.91, 22.589], [6.635, 8.401, 22.638], [2.932, 1.516, 18.975], [1.382, 1.406, 22.646], [5.49, -0.348, 22.223], [4.242, 3.155, 20.638], [8.728, -0.143, 16.936], [5.48, 4.388, 18.058], [6.961, 3.153, 20.831], [4.662, 2.643, 18.683], [5.488, 6.652, 22.216], [0.429, 2.642, 17.09], [5.489, 3.154, 22.224], [8.077, 1.404, 21.115], [1.328, -0.246, 17.134], [8.105, 4.778, 19.052], [1.712, 3.156, 20.832], [10.061, 1.165, 14.516], [5.755, 1.142, 18.284], [9.489, 6.654, 20.626], [6.961, -0.346, 20.828], [2.965, 5.11, 18.931], [6.586, 5.431, 15.167], [7.227, -0.237, 18.229], [0.236, 3.155, 22.221], [6.605, 7.279, 16.177], [2.825, 4.907, 21.116], [1.381, 4.908, 22.64], [9.493, -0.341, 20.631], [8.521, 3.389, 16.509], [4.239, 6.653, 20.632], [6.634, 1.402, 22.642], [8.8, 6.63, 18.5], [8.302, 1.574, 18.969], [10.605, 7.812, 18.394], [2.15, 1.618, 17.165], [5.683, 2.519, 15.228], [3.759, 4.1, 14.476], [3.604, 3.07, 17.021], [2.956, 1.153, 15.41], [0.236, 6.655, 22.213], [8.123, 8.54, 19.006], [1.708, 6.656, 20.821], [4.191, 8.403, 22.588], [8.075, 8.404, 21.108], [9.968, 2.94, 15.399], [4.447, -0.159, 13.604], [6.959, 6.655, 20.821], [1.383, 8.402, 22.638], [1.531, 6.418, 18.058], [9.44, 8.406, 22.583], [4.19, 4.908, 22.593], [1.356, 6.903, 16.105], [10.219, 6.686, 14.819], [2.138, 4.35, 13.297], [6.7, 6.671, 18.067], [10.412, 5.178, 18.157], [5.983, 5.592, 12.821], [3.506, 8.986, 16.089], [0.341, 4.526, 14.432], [2.269, 2.283, 12.788], [6.107, 9.09, 17.019]]}, "run_times": ["melt and quench of 2 cells with the learned potential PET-MAD, 64 runs (153 atoms): 2,117 to 4,718 s each on 4 vCPUs (AMD EPYC, Intel Xeon).", "r²SCAN relaxation, 128 runs (153 atoms): 93 to 873 s each on 16 vCPUs (AMD EPYC, Intel Xeon).", "HSE06 single point, 4 runs (153 atoms): 339 to 853 s each on 16 vCPUs (AMD EPYC, Intel Xeon)."]}